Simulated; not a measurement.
{"formula": "TbNiGa", "space_group": "Pnma", "property": "orbital make-up of the electronic states", "method": {"name": "r²SCAN, with Löwdin's projections of the states", "program": "our DFT code", "known_error": "In our tests on 61 crystals, our DFT code and VASP agreed within 0.05 eV on a centre and 1 point on a share nine times in ten, but another choice of orbitals often changes a share by 10 to 60% of itself, and typically moves a centre by 0.1 eV, or by 0.3 for an early metal's d and 0.7 for a metal's p."}, "notes": ["Our DFT code projects the states on free atoms' orbitals, made orthogonal by Löwdin's method, and our own script averages over energy, so counts and shares are approximate.", "A shell's centre is the mean energy of the middle 80% of its filled states, over all its element's atoms, and its marks are the means around their 10% and 90% points. Its count includes its share of the bonds, so a formally empty shell has one too.", "Energies are from the Fermi level, and states are counted down to −12 eV, or −17 for Tb 5d, Ga 4s and Ga 4p. A shell may have gaps between its marks, so its centre is a mean and needn't be a level. Weight in a distant band can pull a mark far out, and the centre too.", "Densities of states are of both spins, and are converged to about 5%, except beside narrow peaks and in dips. Those at the Fermi level are averaged over about 0.1 eV, so beside a steep edge they take in its tail.", "The rest of the states lies in shells that aren't named, such as most elements' outer s, or in no orbital, as between the atoms. Most metals' empty p shells aren't projected on, so their neighbours' counts and shares take in part of that weight.", "The d shell of Tb is wide enough to take in part of the neighbours' states, so its weight in the filled states and at the Fermi level can be too high.", "The remaining notes are on the crystal's structure and ground state.", "Tb is calculated as trivalent, with its 4f electrons held in the core, so their moment and levels are left out. Its PAW file is pslibrary's, regenerated with an added f projector that was set by agreement with VASP."], "caution": "The crystal's structure or ground state is in some doubt; see the notes after the results.", "values": {"filled_shells": {"Tb 5d": {"electrons_per_atom": 2.2, "centre_eV": -2.44, "lower_mark_eV": -6.2, "upper_mark_eV": -0.4}, "Ni 3d": {"electrons_per_atom": 8.8, "centre_eV": -1.87, "lower_mark_eV": -2.7, "upper_mark_eV": -1.1}, "Ga 4s": {"electrons_per_atom": 1.2, "centre_eV": -6.68, "lower_mark_eV": -8.2, "upper_mark_eV": -3.1}, "Ga 4p": {"electrons_per_atom": 2.4, "centre_eV": -2.42, "lower_mark_eV": -4.9, "upper_mark_eV": -0.4}}, "states_at_the_fermi_level_per_eV_per_atom": 0.59, "mean_states_per_eV_per_atom_in_ranges_from_the_fermi_level": {"−1.5 to 0 eV": 0.76, "−0.3 to 0 eV": 0.52, "0 to 0.3 eV": 0.66, "0 to 1.5 eV": 0.6}, "shares_at_the_fermi_level_percent": {"Tb 5d": 34, "Ga 4p": 33, "Ni 3d": 23, "Ga 4s": 2, "the rest": 9}, "states_at_the_fermi_level_per_eV_per_atom_of_its_element": {"Tb 5d": 0.6, "Ni 3d": 0.4, "Ga 4s": 0.035, "Ga 4p": 0.58}}, "structure": {"cell": {"a": 6.873, "b": 4.297, "c": 7.222}, "sites": [["Tb", "4c", 0.0205, 0.25, 0.1959], ["Ni", "4c", 0.2952, 0.25, 0.9081], ["Ga", "4c", 0.1765, 0.25, 0.5805]], "relaxed_in": "r²SCAN", "starting_structure": "a calculated one from the Materials Project"}, "ground_state": {"method": "r²SCAN", "program": "our DFT code", "energy_above_hull_meV_per_atom": 0, "magnetic_order_without_4f_moments": "none"}, "notes_on_the_results": {"notes": ["Within 1.5 eV of the Fermi level the density of states, per eV and atom and averaged over about 0.1 eV, is highest (1.96) at the lower end of that range. Within 1.5 eV of the Fermi level it is lowest (0.37) at +0.80 eV.", "The remaining notes are on the crystal's structure and ground state.", "Learned potentials relaxed some other structures of this formula and put them higher, and DFT didn't calculate them, so one may still be lower."]}, "run_times": {"this_property": ["Our DFT code, r²SCAN single point with density of states (12 atoms, 200 k-points, 1,350-point k-mesh for the density of states): 34 s on 16 vCPUs (AMD EPYC)."]}}